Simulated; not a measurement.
{"formula": "Sr2Cu6P5", "space_group": "I4/mmm", "property": "phonon-limited electrical resistivity", "method": {"name": "Harmonic phonons and their coupling to the electrons by linear response in r²SCAN, without spin–orbit coupling, and then the Boltzmann equation, whose result our own script scales to the converged plasma energy", "program": "dft", "known_error": "In our tests it gave 0.35 to 1.6 times the measured resistivities of 37 compounds, and typically 0.85 times."}, "notes": ["The mesh of phonons stands for a supercell 12 Å wide. The electrons' smearing of 0.4 eV, with which the phonons were calculated, can hide a weak charge-density wave. For the sums over the Fermi surface, the phonons and their coupling were interpolated onto a much denser mesh.", "The resistivity that is given without an axis is the inverse of the conductivity's mean over directions, the mean free path is a mean too, and the plasma energy a root mean square.", "In our tests on 20 superconductors, λ in r²SCAN was typically 1.5 times the value inferred from experiment."], "caution": "Some of these results are doubtful; see the notes after them.", "structure": {"cell": {"a": 4.092, "c": 24.53}, "sites": [["Sr", "4e", 0, 0, 0.1487], ["Cu", "4d", 0, 0.5, 0.25], ["Cu", "8g", 0, 0.5, 0.0519], ["P", "2a", 0, 0, 0], ["P", "4e", 0, 0, 0.3015], ["P", "4e", 0, 0, 0.3964]], "relaxed_in": "r²SCAN", "starting_structure": "a measured one from the Crystallography Open Database"}, "values": {"resistivity_300K_microohm_cm": 37, "resistivity_by_axis_300K_microohm_cm": {"a": 36, "c": 41}, "resistivity_rise_300K_percent_per_K": 0.36, "resistivity_77K_microohm_cm": 6.7, "resistivity_of_8nm_wire_along_best_of_three_axes_300K_microohm_cm": 73, "current_weighted_mean_free_path_300K_nm": 9.6, "drude_lifetime_300K_fs": 14, "electronic_thermal_conductivity_by_wiedemann_franz_300K_W_per_m_K": 20, "plasma_energy_eV": 3.1, "plasma_energy_by_axis_eV": {"a": 3.2, "c": 2.7}, "root_mean_square_fermi_speed_1e6_m_per_s": 0.55, "states_of_both_spins_at_fermi_level_per_eV_per_atom": 0.19, "electron_phonon_coupling_lambda": 0.39, "transport_electron_phonon_coupling": 0.34, "phonon_energy_below_which_half_of_the_transport_coupling_lies_meV": 10, "phonon_energy_below_which_half_of_the_resistivity_at_77K_lies_meV": 8.1}, "ground_state": {"method": "r²SCAN", "program": "dft", "energy_above_hull_meV_per_atom": 13, "magnetic_order": "none"}, "notes_on_the_results": {"notes": ["In μΩ cm, the resistivity is 1207 times the transport coupling, λ_tr, over the square of the plasma energy in eV, times 0.96 for how fully 300 K excites the phonons, and times 0.87 for the rest: the current favours the states that scatter least, and the bands change within kT of the Fermi level. The rise with temperature and the value at 77 K are by Ziman's formula, which at 77 K lay 10 to 80% above the full Boltzmann equation in our tests.", "The wire is a square one along a, the best of three directions at right angles, whose walls scatter every electron diffusely. Wires in other directions may differ: in our two tests on cubic metals, they gave up to 7% more in NiAl, and about twice as much in ReO₃.", "The mean free path isn't scaled to the converged plasma energy, and its convergence with the mesh for the Fermi surface wasn't checked. With an eighth of the points on the mesh for the Fermi surface, the resistivity comes out within 1%, and the wire's differs by under 1%. The full mesh's density of states is within 3% of the converged one. The phonons' own mesh wasn't refined. The phonons were calculated directly at none of the wavevectors that would double the primitive cell, so an instability there could be missed."]}, "run_times": {"this_property": ["r²SCAN single point, 2 runs (13 atoms): 9 s (49 k-points) and 15 s (576 k-points) on 4 vCPUs.", "r²SCAN relaxation (13 atoms, 243 k-points, 3 steps): 18 s on 4 vCPUs (Intel Xeon 6975P-C).", "r²SCAN DFPT electron–phonon coupling with its ground state, Boltzmann resistivity and Eliashberg equations (13 atoms, 243 k-points, 9-point q-mesh, 4,608-point fine k- and q-mesh): 52 min on 60 vCPUs (Intel Xeon).", "Together these used 52 vCPU-hours."]}}